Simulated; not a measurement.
{"formula": "Zr2NiGa3", "space_group": "Cm", "property": "Bader charges", "method": {"name": "r²SCAN, with Bader's analysis of the density", "program": "our DFT code", "known_error": "In our tests on over 100 crystals, our DFT code's and VASP's mean charges of an element differed by 0.01 e in the median, and by about 0.3 e at most, in perchlorates, where our DFT code's match a calculation with all the electrons."}, "notes": ["Sites are numbered by element in the order of the structure's list, and are given only where an element's atoms differ by 0.05 e or more.", "A Bader charge is not an oxidation state: in a salt it's usually smaller, and in an alloy it also counts how the atoms share the space.", "Our own script averages the atoms' charges, and gives any maximum of the density on a bond between two like atoms of a non-metal or metalloid to those atoms.", "Electrons between the atoms, as in an electride, count as an atom's unless the density has a maximum there."], "structure": {"cell": {"a": 9.796, "b": 4.132, "c": 6.56, "beta": 131.51}, "sites": [["Zr", "2a", 0, 0, 0], ["Zr", "2a", 0.0811, 0, 0.5786], ["Ni", "2a", 0.3699, 0, 0.5546], ["Ga", "2a", 0.3758, 0, 0.1747], ["Ga", "2a", 0.6835, 0, 0.9547], ["Ga", "2a", 0.7154, 0, 0.4199]], "relaxed_in": "r²SCAN", "starting_structure": "a calculated one from the Materials Project"}, "values": {"mean_charges_e": {"Zr": 1.43, "Ni": -0.87, "Ga": -0.66}, "charges_of_unlike_sites_e": {"Ga1": -0.71, "Ga2": -0.7, "Ga3": -0.58}, "mean_basin_volumes_Å3": {"Zr": 15.2, "Ni": 15.9, "Ga": 17.7}}, "ground_state": {"method": "r²SCAN", "program": "our DFT code", "energy_above_hull_meV_per_atom": 20, "magnetic_order": "none"}, "run_times": {"this_property": ["Our DFT code, r²SCAN single point with Bader charges (6 atoms, 1,008 k-points): 66 s on 4 vCPUs (AMD EPYC)."]}}